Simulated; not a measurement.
{"material": "amorphous Ti₅₁Nb₃₅Ta₁₄ oxide", "nominal_atomic_percent": {"Nb": 10.79, "O": 69.18, "Ta": 4.31, "Ti": 15.72}, "how_its_cells_were_made": "The learned potential PET-MAD-S 1.6 cooled 6 melts of about 102 atoms (starting temperature 3300 to 3700 K) at 72 to 81 K/ps, with its pressure corrected to DFT's, to 45% of their starting temperature, and then to 300 K in a few ps. VASP, in r²SCAN+rVV10 without spin, then relaxed each glass's atoms and volume at 0 K. Springs kept the hot anions from pairing. So fast a quench leaves more disorder than a real glass has, and the composition may really crystallise or unmix.", "cell": "Number 6 of 6. One cell's values scatter about the glass's.", "atoms_in_the_cell": {"Nb": 12, "O": 72, "Ta": 4, "Ti": 16}, "structure": {"method": "A learned potential's quench, last relaxed in r²SCAN+rVV10 by our DFT code.", "cubic_cell_side_angstrom": 10.914, "positions_angstrom": {"Nb": [[0.67, 2.06, 0.39], [5.03, 6.25, 8.57], [2.58, 7.1, 0.11], [7.72, 3.88, 6.88], [3.11, 7.64, 5.76], [10.56, 6.18, 6.1], [5.98, 2.17, 10.06], [7.16, 7.35, 1.89], [0.88, 4.15, 3.21], [2.65, 1.78, 8.0], [4.9, 9.87, 3.34], [10.44, 6.68, 0.83]], "O": [[9.24, 2.94, 6.51], [6.92, 3.83, 10.45], [6.57, 10.8, 3.35], [2.6, 10.85, 8.17], [6.83, 1.83, 5.55], [1.73, 6.2, 6.03], [4.31, 0.92, 3.14], [4.47, 9.23, 5.04], [2.51, 9.05, 10.49], [2.28, 0.98, 1.37], [9.15, 0.36, 6.12], [9.07, 7.65, 1.59], [8.86, 1.44, 3.41], [6.78, 0.49, 10.14], [8.25, 4.1, 2.2], [0.26, 6.87, 7.9], [2.56, 3.9, 8.4], [0.72, 9.9, 2.51], [0.55, 0.14, 10.75], [6.73, 7.37, 5.98], [2.42, 5.32, 3.2], [8.87, 5.5, 6.29], [0.09, 3.14, 9.92], [6.72, 2.64, 8.07], [10.78, 2.77, 2.07], [2.3, 8.63, 7.05], [10.91, 7.74, 10.18], [2.31, 2.04, 9.92], [9.46, 1.46, 0.37], [4.64, 8.09, 7.4], [2.07, 8.25, 4.37], [9.35, 9.6, 4.08], [9.64, 1.3, 8.55], [9.41, 8.02, 6.73], [6.63, 5.36, 8.14], [5.73, 8.23, 2.89], [1.31, 7.55, 1.37], [6.58, 4.51, 5.47], [1.81, 5.46, 10.42], [8.84, 4.18, 8.59], [9.56, 5.34, 10.78], [6.85, 8.83, 0.74], [0.04, 4.61, 4.73], [3.73, 2.14, 6.44], [0.39, 4.56, 7.38], [6.16, 5.71, 2.77], [7.16, 9.2, 8.05], [7.03, 5.97, 0.57], [8.4, 7.06, 9.18], [2.98, 7.16, 9.05], [5.39, 10.85, 6.88], [4.79, 9.88, 9.45], [5.76, 7.55, 9.68], [8.75, 9.53, 9.93], [6.88, 2.25, 1.35], [4.41, 4.99, 9.86], [0.63, 10.33, 5.54], [0.84, 1.85, 7.28], [10.49, 7.42, 4.61], [7.91, 7.02, 3.77], [4.47, 2.59, 0.27], [3.5, 9.62, 2.04], [4.5, 6.43, 4.57], [10.68, 9.92, 8.35], [0.02, 5.44, 2.14], [2.1, 3.46, 1.06], [3.99, 6.64, 1.25], [4.67, 3.9, 2.43], [7.32, 9.62, 5.38], [2.25, 2.74, 3.58], [4.61, 1.79, 8.74], [3.77, 5.81, 7.13]], "Ta": [[9.84, 8.16, 8.65], [3.49, 2.29, 2.27], [7.87, 0.49, 4.68], [6.58, 9.39, 9.85]], "Ti": [[8.02, 5.39, 9.79], [2.0, 5.63, 7.86], [5.44, 1.67, 6.9], [10.36, 3.16, 8.1], [3.26, 9.16, 8.69], [6.39, 6.15, 4.72], [6.61, 4.18, 1.5], [0.37, 9.19, 4.16], [1.93, 10.07, 1.19], [8.7, 2.32, 1.86], [9.76, 0.15, 9.91], [4.12, 5.7, 2.86], [6.02, 9.11, 6.65], [8.58, 8.24, 5.04], [10.71, 0.25, 6.94], [2.96, 3.84, 10.29]]}}, "density": {"method": "The volume that VASP's r²SCAN+rVV10 gave after the learned potential's quench.", "known_error": "It was 4% from the measured density (root mean square) in 45 oxide glasses and dense films.", "g_per_cm3": 4.8}, "thermal_conductivity": {"method": "Calculated by the harmonic theory of Allen and Feldman, in r²SCAN+rVV10 without spin, by our plane-wave PAW DFT code. That relaxed the cell's atoms again at its volume, to 0.003 eV/Å, and found its force constants by perturbation theory, at 500 eV and Γ. They were interpolated to 4×4×4 wavevectors, with the long-ranged forces of the Born charges. A mode's diffusivity sums its couplings to the others by the heat flux, and we gave that sum's delta function a Gaussian's standard deviation of 1.1 meV, which is four spacings of the lower half of the modes. The modes have Bose–Einstein statistics, and the structure is frozen at every temperature. Anharmonicity, the long free paths of sound waves, any electrons' heat and a film's interfaces are left out.", "known_error": "It usually reads low, and it failed its check on films. For about 55 bulk oxide glasses at room temperature, it gave a median 0.8 of the measured value, and 0.65 to 1.1 for eight in ten. About a quarter of those were measured as diffusivities, which we multiplied by our own heat capacities. For 19 oxide and nitride films the median was 0.8 too, but that range was 0.5 to 1.6, and it predicted the changes between one laboratory's films no better than assuming none. In–Zn and In–Ga–Zn oxides read 0.45 to 0.75, and no oxide of Hf or Zr could be checked. Other temperatures are nearly unchecked, and the cold values can be much lower still, as Si₃N₄'s was at 100 K.", "at_300_k_w_per_m_k": 0.926, "along_x_y_and_z_at_300_k_w_per_m_k": [0.951, 0.985, 0.842], "by_temperature_w_per_m_k": {"100 K": 0.434, "150 K": 0.622, "200 K": 0.758, "250 K": 0.855, "300 K": 0.926, "400 K": 1.02, "500 K": 1.07, "600 K": 1.1}}, "dielectric_response": {"method": "Perturbation theory in r²SCAN+rVV10 by our DFT code, on a shifted 2×2×2 mesh, with the ions' part from the harmonic modes at Γ. One soft mode can dominate that part in a cell.", "known_error": "These weren't themselves checked against measurements. In 356 oxide cells both constants were a median 2% above those of a method in VASP, whose static constant erred by about 25% against measured oxides. That one was 1.6 to 1.8 times too high for five of nine films with much La or Zr, and only 0.4 to 0.6 of the four highest measured constants, those of Nb₂O₅, SrTa₂O₆, LaLuO₃ and a bismuth borate.", "electronic_dielectric_constant": 5.17, "static_dielectric_constant": 26.4, "mean_born_charges_e": {"Nb": 6.34, "O": -2.6, "Ta": 6.95, "Ti": 5.23}}, "run_times": ["r²SCAN+rVV10 relaxation, perturbation theory with a field and Allen–Feldman sums in our DFT code (104 atoms): 615 s on 16 vCPUs (AMD EPYC)."]}